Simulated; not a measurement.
{"formula": "BiSbSe3", "space_group": "Pnma", "property": "point defect", "of": {"defect": "F on Se's site", "site": ["Se", "4c", 0.3728, 0.25, 0.5556]}, "method": {"name": "HSE06 supercell at one k-point, with the atoms held where r²SCAN+rVV10 left them after a search in PBEsol, and corrected for its size", "program": "VASP 6.6.1, with our DFT code for the band gap and the permittivities, and pydefect 0.10.1 for the correction", "known_error": "Twenty donors' levels were 0.13 eV from measured ones on average, but the eight deeper than 0.1 eV were 0.3 off and the worst 1.2."}, "notes": ["Charges from +1 to −1 were calculated, in a supercell of 60 atoms whose images lie 11.6 Å apart. There, at one mean-value k-point, away from Γ, VASP relaxed 13 defect structures with PBEsol, and then, with r²SCAN+rVV10, the best at each charge that the defect held. A relaxation stops, often at its first step in the second functional, once it is predicted to gain under 4 meV more in the first or 8 meV in the second, and that gain is counted. One that runs out of steps may have up to 50 meV left. The size correction (after Kumagai and Oba) uses a static permittivity of 16 to 128 by axis. Of three sites it is on the one that is lowest at a charge of +1, by 0.10 and 0.18 eV in PBEsol. Its other charges were started only there, and on another site its levels may differ.", "Only the nearest neighbours are listed, so longer bonds may be left out.", "A shallow level's depth isn't the hybrid's own, since the model takes its mass and permittivity from the study in r²SCAN.", "The remaining notes are on the crystal's structure and ground state.", "The ground state's band edges weren't searched for again with spin–orbit coupling, so its gap with that may be too wide. The ground state's two gaps alone don't show whether spin–orbit coupling has inverted the bands.", "Without spin–orbit coupling, the gap in r²SCAN+rVV10 of a compound of Pb, Bi or Po can be far wider than the real one, as it is in PbTe and Bi₂Te₃.", "With spin–orbit coupling a gap in r²SCAN+rVV10 is usually too narrow, unless the bands are inverted, so it needn't be nearer the real one than the gap without."], "values": {"host_band_gap_eV": 1.34, "stable_charges": [1, 0], "transition_levels": [{"charges": "+1/0", "above_valence_band_eV": 1.34, "below_conduction_band_eV": 0.0, "kind": "shallow donor"}]}, "structure": {"cell": {"a": 11.902, "b": 4.065, "c": 11.578}, "sites": [["Bi", "4c", 0.0098, 0.25, 0.1671], ["Sb", "4c", 0.3517, 0.25, 0.9546], ["Se", "4c", 0.0543, 0.25, 0.6293], ["Se", "4c", 0.2105, 0.25, 0.3049], ["Se", "4c", 0.3728, 0.25, 0.5556]], "relaxed_in": "r²SCAN+rVV10", "starting_structure": "a calculated one from the Materials Project"}, "ground_state": {"method": "r²SCAN+rVV10", "program": "our DFT code", "energy_above_hull_meV_per_atom": 5, "magnetic_order": "none"}, "notes_on_the_results": {"notes": ["VASP then ran HSE06 on three of the defect's structures and on the perfect cell, with the atoms held. Those are the states that were stable in r²SCAN or might become so, and the hybrid hasn't tested any other charge. The valence-band top is the perfect cell's highest level, moved by r²SCAN's step from its k-point to the true top, and the gap of 1.3 eV is HSE06's by our DFT code. These values leave out spin–orbit coupling, which narrows the ground state's gap by 0.29 eV.", "As the Fermi level rises through the gap, the defect's charge goes from +1 to 0. (+1/0) is shallow: no deeper state of its electron was found, and a hydrogen-like model with a calculated band mass of 0.42 free-electron masses binds it by under 0.01 eV. No negative state was found to be stable in the gap (though −1 misses by under 0.01 eV).", "Counting from the valence-band top, the study from r²SCAN+rVV10's energies, in the same gap, has (+1/−1) at 1.24 eV.", "At a charge of +1, it has 2 Bi at 2.33 Å, where Se had 3 Bi at 2.78 to 3.05 Å (of which 1 Bi is now 3.41 Å away), and lies 0.9 Å off the site."]}, "run_times": {"this_property": ["Our DFT code, r²SCAN single point (20 atoms, 20 k-points): 20 s on 4 vCPUs (Intel Xeon 6975P-C).", "Our DFT code, r²SCAN single point (20 atoms, 84 k-points): 15 s on 16 vCPUs (AMD EPYC).", "Our DFT code, r²SCAN single point with band energies, 3 runs (20 atoms, 20 k-points): from 13 s (bands at 22 k-points) to 21 s (bands at 54 k-points) on 16 vCPUs (AMD EPYC), summing to 50 s.", "Our DFT code, r²SCAN single point with band energies, 3 runs (20 atoms): from 18 s (20 k-points, bands at 10 k-points) to 28 s (32 k-points, bands at 4 k-points) on 4 vCPUs, summing to 72 s.", "Our DFT code, HSE06 single point with band energies (20 atoms, 32 k-points, bands at 3 k-points): 4.4 min on 32 vCPUs (AMD EPYC).", "Our DFT code, r²SCAN DFPT Γ-point phonons, permittivity and Born charges with their ground state (20 atoms, 40 k-points, further k-points of its own for the field's response): 49 min on 4 vCPUs (AMD EPYC 7R43).", "pydefect, finite-size charge corrections, 14 runs: 3 s each on 4 vCPUs, summing to 42 s.", "Its runs, timed or not, include those on the perfect crystal, and the semilocal search for the defect's structures."]}}